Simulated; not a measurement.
{"formula": "MnSbTe4", "space_group": "C2/m", "property": "magnetocrystalline anisotropy and orbital moments", "method": {"name": "r²SCAN with spin–orbit coupling, in the projected form, by second variation, summed by tetrahedra", "program": "dft", "known_error": "On 20 ferromagnetic metals in our tests, given their measured structures and orders, it had the measured easy direction for 16 and the anisotropy constant within a factor of two for 10, but another order can reverse its sign. r²SCAN has no unique form for spins that can tilt. On 60 random magnets with small cells, in the DFT code but with smearing, older PAW data and coarser k-meshes, the spin–orbit part in its multicollinear form, which we trust less, differed from the projected form's by a median of 21%, and had the other sign for 6. In the projected form, second variation came within 10% of self-consistent runs for 56 of the 58 of those that had both."}, "notes": ["The anisotropy is for 0 K, and includes the dipolar energy. We haven't tested the orbital moments against measurements.", "An element's sites are numbered as they come in the structure.", "The remaining notes are on the crystal's structure and ground state.", "r²SCAN+rVV10 can give a metal moments that are too large, or that the real one lacks, and can choose the wrong order."], "values": {"anisotropy_constant_MJ_per_m3": 1.25, "anisotropy_energy_meV_per_magnetic_atom": 1.4, "easy_axis": "[0.56 0 1]", "hard_axis": "[−0.43 0 1]", "direction_is_clear_of_the_k_point_error": true, "spin_magnetisation_T": 0.19, "orbital_moments_μB": {"spins along [0.56 0 1]": {"Mn": 0.069, "Sb": -0.004, "Te1": 0.025, "Te2": 0.034}, "spins along b": {"Mn": 0.061, "Sb": -0.002, "Te1": 0.02, "Te2": 0.036}}}, "structure": {"cell": {"a": 13.779, "b": 4.046, "c": 7.243, "beta": 120.49}, "sites": [["Mn", "2a", 0, 0, 0], ["Sb", "2d", 0, 0.5, 0.5], ["Te", "4i", 0.1412, 0, 0.8335], ["Te", "4i", 0.3699, 0, 0.7279]], "relaxed_in": "r²SCAN+rVV10", "starting_structure": "a calculated one from the Alexandria database"}, "ground_state": {"method": "r²SCAN+rVV10", "program": "dft", "energy_above_hull_meV_per_atom": 59, "magnetic_order": "ferromagnetic"}, "notes_on_the_results": {"notes": ["Spin–orbit coupling is added to the collinear state by second variation. In r²SCAN the spin moments within atomic spheres are Mn 3.71, Te1 −0.12, Te2 −0.19 μB.", "The easiest direction is [0.56 0 1]. Spins along b cost 1.36 meV per magnetic atom more, and along [−0.43 0 1], the hardest, 2.90. The barrier between the first two is K = 1.25 MJ/m³, to within about 0.15 from the k-points and how they are summed.", "In meV per magnetic atom, the energy along b less that along [0.56 0 1] is made of +1.50 from spin–orbit coupling in second variation with smearing, −0.12 from removing the smearing and −0.02 from the dipolar fields between the atoms (without a sample's shape). Half the change in each element's spin–orbit energy is Mn +0.10, Sb +0.05, Te +1.11. That splits what two elements cause together equally between them, and would add up to the first part if second order were exact.", "Orbital moments are means over a site's atoms, projected on orthogonalised (Löwdin) atomic orbitals, in second variation, and positive where parallel to the atom's spin.", "The anisotropy field 2|K|/M would be 16.3 T and the hardness 6.51, but no field, magnetic hardness or energy product is given as a value where μ₀M is under 0.2 T.", "The dipolar part is summed over the spin density of the run without spin–orbit coupling. It leaves out each atom's field on itself, taking an atom to be all the points that lie nearest to it.", "In its projected form, r²SCAN sees the spin density only along the direction that is being tested, so a tilt of the spins away from that direction has no exchange field.", "The finest k-mesh has 6,075 points. The directions' energies are summed on it by tetrahedra, which have no smearing but converge more slowly with the k-mesh. The density, the spin and orbital moments and the elements' shares have a Gaussian smearing of 0.1 eV. The PAW data and the cutoff, of 528 eV, are the defaults of the DFT code."]}, "run_times": {"this_property": ["r²SCAN single point (6 atoms, 225 k-points, spin-polarised): 49 s on 4 vCPUs (Intel Xeon).", "NumPy and SciPy, dipolar sum over the spin density: 8 s on 4 vCPUs (Intel Xeon).", "r²SCAN single point with force-theorem magnetic anisotropy, continued from the converged state, 2 runs (6 atoms, 225 k-points, spin-polarised): 7.0 min (1,800-point k-mesh for the non-self-consistent bands) and 15 min (6,075-point k-mesh for the non-self-consistent bands) on 4 vCPUs (Intel Xeon).", "Together these used 90 vCPU-minutes."]}}